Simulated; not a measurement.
{"formula": "Sc4PtC2", "space_group": "Cmcm", "property": "plasma frequency and Fermi velocity", "method": {"name": "r²SCAN", "program": "The DFT code and BoltzTraP2 26.3.1", "known_error": "In our tests on 28 metals, its plasma frequencies missed the measured ones by 13% in the median and were mostly too high, most of all in the magnets Fe and FeSn, at 1.7 and 2.6 times the measured."}, "notes": ["BoltzTraP2 interpolated the bands from 1120 irreducible k-points. The sums over the Fermi surface are at 300 K, without spin–orbit coupling. The plasma frequency is Drude's, unscreened. All electrons are taken to have one mean free path λ, which isn't calculated. Correlations that make electrons heavier are left out.", "These are the figures of the magnetic order that is given, and can change much with that order."], "caution": "The crystal's structure or ground state is in some doubt; see the notes after the results.", "values": {"plasma_frequency_eV": 2.67, "rms_fermi_velocity_1e5_m_per_s": 2.63, "resistivity_times_mean_free_path_1e-16_ohm_m2": 23.2, "lowest_plasma_frequency_eV": 1.6, "highest_plasma_frequency_eV": 3.88, "resistivity_times_mean_free_path_along_best_axis_1e-16_ohm_m2": 14.6, "resistivity_times_mean_free_path_along_worst_axis_1e-16_ohm_m2": 42.6, "spin_polarisation_of_current_percent": -18}, "structure": {"cell": {"a": 3.419, "b": 11.176, "c": 11.826}, "sites": [["Sc", "4a", 0, 0, 0], ["Sc", "4c", 0, 0.433, 0.25], ["Sc", "8f", 0, 0.2644, 0.604], ["Pt", "4c", 0, 0.1153, 0.25], ["C", "8f", 0, 0.366, 0.0633]], "relaxed_in": "r²SCAN", "starting_structure": "a calculated one from the Alexandria database"}, "ground_state": {"method": "r²SCAN", "program": "dft", "energy_above_hull_meV_per_atom": 69, "magnetic_order": "ferromagnetic", "kind_of_order_is_decided_in_this_method": false}, "notes_on_the_results": {"notes": ["The plasma frequency is 3.88 eV along a, 1.94 along c and 1.60 along b, with a root mean square of 2.67.", "The resistivity times λ is 14.6 × 10⁻¹⁶ Ω m² along a, 26.6 along c and 42.6 along b, with a harmonic mean of 23.2.", "The mean plasma frequency is 1.70 eV for the majority spin and 2.05 eV for the minority spin, which add in squares. In these sums the two spins have 0.49 and 0.14 states per eV and atom, with root-mean-square velocities of 1.91 and 4.32 × 10⁵ m/s. With one relaxation time, the current's spin polarisation is 18%, in favour of the minority spin.", "The remaining notes are on the crystal's structure and ground state.", "The magnetic order is undecided, since the lowest states are too close to rank with confidence. DFT often gives a metal weak moments that the real one lacks, so this one's may not be real."]}, "run_times": {"this_property": ["r²SCAN single point with band energies, 8 runs (14 atoms, 600 k-points, spin-polarised): from 30 s (bands at 68 k-points) to 68 s (bands at 320 k-points) on 16 vCPUs, summing to 7.3 min.", "BoltzTraP2, band interpolation and Boltzmann transport, 4 runs (14 atoms): from 5 s (14 bands, 68 irreducible k-points) to 12 s (15 bands, 1,120 irreducible k-points) on 4 vCPUs (Intel Xeon), summing to 31 s.", "Together these used 2.0 vCPU-hours."]}}